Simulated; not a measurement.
{"formula": "Cs2HgI4", "space_group": "P2_1/m", "property": "electronic permittivity and Born charges", "method": {"name": "HSE06 perturbation theory, with the ions held, on the structure from r²SCAN+rVV10", "program": "dft", "known_error": "In our tests of HSE06 on 19 crystals without moments, the electronic permittivity was typically 2% from the measured one, and at worst 35% too low."}, "notes": ["The indices and the reflectance, at normal incidence, hold well below the gap and above the vibrations, and the polarisability is by Clausius and Mossotti's relation. A single permittivity is a mean over directions, and the single index and the reflectance follow from the mean electronic permittivity. The principal indices are listed lowest first, and the birefringence is their spread.", "Tensors have x along a and y in the plane of a and b, and a Born tensor is that of the atom at its site's listed position, with a row for each direction of the field. An element's sites are numbered in the structure's order.", "The structure's stability wasn't tested in HSE06.", "The values leave out spin–orbit coupling.", "The remaining notes are on the crystal's structure and ground state.", "A measured crystal that otherwise matches it is reported with a distortion to a lower symmetry, which the calculated one lacks.", "The gap of a halide in r²SCAN+rVV10 is typically 25 to 35% too narrow, by our tests.", "With spin–orbit coupling a gap in r²SCAN+rVV10 is usually too narrow, so it needn't be nearer the real one than the gap without."], "caution": "Some of these results are doubtful; see the notes after them.", "structure": {"cell": {"a": 7.736, "b": 8.291, "c": 10.994, "beta": 110.5}, "sites": [["Cs", "2e", 0.1578, 0.25, 0.4643], ["Cs", "2e", 0.7075, 0.25, 0.9084], ["Hg", "2e", 0.5906, 0.25, 0.2779], ["I", "2e", 0.2143, 0.25, 0.1364], ["I", "2e", 0.6907, 0.25, 0.5531], ["I", "4f", 0.235, 0.0169, 0.7863]], "relaxed_in": "r²SCAN+rVV10", "starting_structure": "a measured one from the Crystallography Open Database"}, "values": {"electronic_permittivity": 3.49, "refractive_index": 1.87, "principal_refractive_indices": [1.839, 1.871, 1.897], "birefringence": 0.058, "reflectance_below_the_gap": 0.092, "electronic_polarisability_Å3_per_formula_unit": 35.8, "electronic_permittivity_tensor": [[3.43, 0, 0.06], [0, 3.6, 0], [0.06, 0, 3.45]], "born_charges_e": [{"site": "Cs1", "mean": 1.25, "tensor": [[1.35, 0, 0.07], [0, 1.19, 0], [0.01, 0, 1.21]]}, {"site": "Cs2", "mean": 1.41, "tensor": [[1.32, 0, -0.01], [0, 1.32, 0], [0.04, 0, 1.58]]}, {"site": "Hg", "mean": 2.12, "tensor": [[2.09, 0, 0.16], [0, 2.21, 0], [0.11, 0, 2.07]]}, {"site": "I1", "mean": -1.19, "tensor": [[-1.56, 0, -0.52], [0, -0.86, 0], [-0.46, 0, -1.16]]}, {"site": "I2", "mean": -1.22, "tensor": [[-1.0, 0, 0.18], [0, -0.85, 0], [0.2, 0, -1.82]]}, {"site": "I3", "mean": -1.18, "tensor": [[-1.1, 0.19, 0.06], [0.45, -1.51, -0.16], [0.05, -0.07, -0.94]]}]}, "ground_state": {"method": "r²SCAN+rVV10", "program": "dft", "energy_above_hull_meV_per_atom": 0, "magnetic_order": "none"}, "notes_on_the_results": {"notes": ["Those differ slightly, which adds to the error of any difference between the runs, and can by itself fail a check.", "The field's k-mesh was a little too coarse. So HSE06's response is corrected by two thirds of the change that r²SCAN shows from that mesh to a converged one, since HSE06's electronic permittivity changed by about that share in our tests. Uncorrected, the mean electronic permittivity is 3.45.", "The remaining notes are on the crystal's structure and ground state.", "Its volume ends 7% smaller than in the measured structure from which it began, which is beyond the usual error.", "The crystal's relaxation began in space group P2_1 with 14 atoms in the primitive cell, and ended within 0.03 Å of the higher symmetry of space group P2_1/m."]}, "run_times": {"this_property": ["HSE06 single point (14 atoms, 12 k-points): 46 s on 16 vCPUs (Intel Xeon).", "HSE06 DFPT permittivity and Born charges with their ground state (14 atoms, 12 k-points): 21 min on 32 vCPUs (Intel Xeon).", "r²SCAN DFPT permittivity and Born charges with their ground state (14 atoms, 12 k-points): 2.4 min on 16 vCPUs (AMD EPYC).", "r²SCAN DFPT permittivity and Born charges with their ground state (14 atoms, 24 k-points, further k-points of its own for the field's response): 12 min on 4 vCPUs (Intel Xeon Platinum 8488C).", "Together these used 13 vCPU-hours."]}}